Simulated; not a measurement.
{"formula": "TiTa3O6", "space_group": "R-3", "property": "electric field gradients and quadrupole couplings", "method": {"name": "r²SCAN+U (U = 1.4 eV on Ti)", "program": "dft", "known_error": "In our tests on 74 crystals, none a known magnet or with a U, 83 quadrupole couplings lay typically 10% from the measured ones, but small ones can be far off, and in four salts with nearly degenerate d orbitals Fe's Mössbauer splittings were mostly 1.6 to 3 times too large."}, "notes": ["The gradients are for atoms at rest. Vzz is the tensor's principal value of largest size. A coupling is the size of eQVzz/h, for the isotope's tabulated quadrupole moment Q (Stone, IAEA, INDC(NDS)-0833, 2021). A site's number counts its element's sites in the structure's order.", "Spin–orbit coupling is left out, which can move the gradients at and beside Ta. In our tests it moved some heavy elements' by next to nothing, and Bi's in Bi₂Se₃ by over half.", "The remaining notes are on the crystal's structure and ground state.", "In our tests on oxides, the gap in r²SCAN with a U missed measured ones by 0.5 eV on average, and was about as often too wide as too narrow."], "caution": "Some of these results are doubtful; see the notes after them.", "structure": {"cell": {"a": 7.911, "c": 14.429}, "sites": [["Ti", "6c", 0, 0, 0.2255], ["Ta", "18f", 0.0223, 0.2162, 0.4226], ["O", "18f", 0.0271, 0.2079, 0.6737], ["O", "18f", 0.0752, 0.2376, 0.1657]], "relaxed_in": "r²SCAN+U (U = 1.4 eV on Ti)", "starting_structure": "a guess, made by putting other elements into another crystal's structure, and relaxing or resizing it with learned potentials"}, "values": {"sites": {"Ti": {"Vzz_1e21_V_per_m2": 1.51, "asymmetry": 0.0, "Vzz_axis": "along c", "isotope": "49Ti", "quadrupole_coupling_size_MHz": 8.99, "highest_NQR_line_MHz": 1.93}, "Ta": {"Vzz_1e21_V_per_m2": 15.0, "asymmetry": 0.94, "isotope": "181Ta", "quadrupole_coupling_size_MHz": 1152, "highest_NQR_line_MHz": 223}, "O1": {"Vzz_1e21_V_per_m2": 1.52, "asymmetry": 0.87, "isotope": "17O", "quadrupole_coupling_size_MHz": 0.944, "highest_NQR_line_MHz": 0.255}, "O2": {"Vzz_1e21_V_per_m2": -1.32, "asymmetry": 0.87, "isotope": "17O", "quadrupole_coupling_size_MHz": 0.815, "highest_NQR_line_MHz": 0.22}}}, "ground_state": {"method": "r²SCAN+U", "program": "dft", "energy_above_hull_meV_per_atom": 10, "magnetic_order": "none"}, "notes_on_the_results": {"notes": ["Where the asymmetry is near 1, Vzz's sign and axis say little."]}, "run_times": {"this_property": ["r²SCAN+U single point with electric field gradients (20 atoms, 162 k-points): 10 s on 16 vCPUs (AMD EPYC)."]}}